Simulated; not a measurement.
{"formula": "PbSe", "space_group": "Fm-3m", "property": "a dopant's or impurity's charge states, levels and formation energy", "of": {"defect": "interstitial H"}, "series": ["Guests between the atoms in PbSe (Fm-3m)", "H between the atoms in different crystals"], "results": {"r²SCAN+rVV10": {"method": {"name": "r²SCAN+rVV10 supercell at one k-point, searched from several starting structures in PBEsol, corrected for its size, and set against HSE06's band edges, with the energies of the states that are stable or nearly so from a larger supercell of 128 atoms at four k-points", "program": "VASP 6.6.1 for the supercells and the alignment of the band edges, and our DFT code for the host's permittivities, gap in HSE06 and competing phases, with our own scripts for the search, the relaxations and the size correction", "known_error": "As it's run here, 10 levels of interstitial hydrogen were 0.07 eV from measured ones on average, or 25% of their mean depth, and mostly too deep. For impurities of all sorts it missed our pass mark in Ge, since it lacked over a fifth of the levels and it often mistook the change from one guest to another: 29 levels were 24% of the gap off on average, and mostly too high. The tests of the method as it's run here weren't blind: the calculation, and our rules for which values count, were refined after results on those cases had been seen, though nothing was fitted to them. With earlier builds and no larger supercell, a blind test passed our mark on hydrogen in eight semiconductors, whose depths were 0.07 eV from measured ones on average (17% of the mean depth). Formation energies were checked only for 8 interstitial 3d metals in Si, and were 0.43 eV (16%) from measured ones on average, and mostly too low.", "formation_energies": "They are VASP's, all raised by 0.01 eV, which is our DFT code's difference from it on single points at a charge of +1, each with its own elements. That is because VASP's PAW files here are lighter."}, "values": {"host_band_gap_in_HSE06_eV": 0.72, "stable_charges": [1, -1], "transition_levels": [{"charges": "+1/-1", "above_valence_band_eV": 0.61, "below_conduction_band_eV": 0.11}], "formation_energy_with_fermi_level_at_valence_band_top_eV": {"+1": 1.36, "-1": 2.59}, "formation_energy_with_fermi_level_in_mid_gap_eV": 1.72, "growth_for_these_energies": {"favours_the_defect": "most", "chemical_potentials_from_elements_at_0_K_eV": {"H": -0.71}, "in_equilibrium_with": ["H₂ gas at 1000 K and 1 bar"]}}, "bader_charges": {"method": "Bader's partition of r²SCAN+rVV10's density in our DFT code, on VASP's structures and spins, in units of e. They are usually much smaller than formal charges.", "by_the_cell's_charge": {"+1": {"guest": -0.08, "nearest_neighbours": [{"element": "Se", "count": 1, "mean_charge": -0.48, "in_the_perfect_crystal": -0.96}]}, "−1": {"guest": -0.46, "nearest_neighbours": [{"element": "Pb", "count": 4, "mean_charge": 0.96, "in_the_perfect_crystal": 0.96}]}}}, "second_code": {"method": "Our DFT code repeated the stable states in r²SCAN+rVV10 as single points on VASP's structures and spins, with its own PAW files and its own energies of the elements. It then searched each for a lower electronic state, with the spin free and the atoms held. The structures, the band edges, any change in a larger supercell and any hydrogen-like estimate are taken from the first calculation, so those aren't checked.", "levels_above_valence_band": {"(+1/−1)": {"VASP_eV": 0.61, "dft_eV": 0.61, "difference_as_percent_of_the_gap": -0.4}}, "formation_energy_from_the_elements_in_mid_gap": {"VASP_eV": 1.01, "dft_eV": 1.01, "difference_as_percent": 0.6}, "search_by_charge": {"+1": "It found no state more than 0.05 eV lower.", "−1": "It found no state more than 0.05 eV lower."}}}, "HSE06": {"method": {"name": "HSE06 supercell at one k-point, with the atoms relaxed from where r²SCAN+rVV10 left them after a search in PBEsol, and corrected for its size, with r²SCAN+rVV10's changes of energy in a larger supercell of 128 atoms at four k-points", "program": "Our DFT code, after the semilocal runs in VASP 6.6.1, with our own scripts for the search, the relaxations and the size correction", "known_error": "As it's run here, 10 levels of interstitial hydrogen were 0.06 eV from measured ones on average, or 23% of their mean depth. For impurities of all sorts it missed our pass mark in Ge, since it lacked over a fifth of the levels and it often mistook the change from one guest to another: 30 levels were 24% of the gap off on average, and mostly too high. The tests of the method as it's run here weren't blind: the calculation, and our rules for which values count, were refined after results on those cases had been seen, though nothing was fitted to them. With an earlier build of VASP, no larger supercell and the atoms held, a blind test passed our mark on hydrogen in eight semiconductors, whose depths were 0.09 eV from measured ones on average (20% of the mean depth)."}, "values": {"host_band_gap_eV": 0.72, "stable_charges": [1, -1], "further_charges_may_be_stable": true, "transition_levels": [{"charges": "+1/-1", "above_valence_band_eV": 0.67, "below_conduction_band_eV": 0.05}]}}, "DD-RSH-CAM": {"method": {"name": "DD-RSH-CAM supercell at one k-point, with the atoms relaxed from where r²SCAN+rVV10 left them after a search in PBEsol, and corrected for its size, with r²SCAN+rVV10's changes of energy in a larger supercell of 128 atoms at four k-points", "program": "Our DFT code, after the semilocal runs in VASP 6.6.1, with our own scripts for the search, the relaxations and the size correction", "known_error": "As it's run here, 10 levels of interstitial hydrogen were 0.18 eV from measured ones on average, or 67% of their mean depth, and mostly too deep. We count that as a miss. For impurities of all sorts it missed our pass mark in Ge, since it lacked over a fifth of the levels and it often mistook the change from one guest to another: 30 levels were 23% of the gap off on average, and mostly too high. The tests of the method as it's run here weren't blind: the calculation, and our rules for which values count, were refined after results on those cases had been seen, though nothing was fitted to them. With an earlier build of VASP, no larger supercell and the atoms held, a blind test passed our mark on hydrogen in eight semiconductors, whose depths were 0.13 eV from measured ones on average (29% of the mean depth)."}, "values": {"host_band_gap_eV": 0.54, "stable_charges": [1, -1], "further_charges_may_be_stable": true, "transition_levels": [{"charges": "+1/-1", "above_valence_band_eV": 0.53, "below_conduction_band_eV": 0.01}]}}}, "agreement": "The functionals r²SCAN+rVV10, HSE06 and DD-RSH-CAM agree that this defect can turn positive (a donor level) or negative (an acceptor level), and that it is stable at a charge of +1 and −1. A level counts here however deep it is, and needn't dope the crystal. Further charges may be stable in HSE06 and DD-RSH-CAM. The one level that can be compared is (+1/−1): r²SCAN+rVV10, HSE06 and DD-RSH-CAM put it 85%, 93% and 98% of the way up their gaps, and differ by 13% of the gap. These results aren't independent: the hybrids start from r²SCAN+rVV10's structures and spins, or from each other's, and try no other charge, and r²SCAN+rVV10 takes HSE06's band edges.", "formation_energy_from_the_elements_in_mid_gap": {"about": "The guest comes from its element at 0 K, and any atom that it replaces returns to its own, so no compound limits their chemical potentials. The Fermi level is in the middle of HSE06's gap, and each method has its own lowest charge there. The elements have r²SCAN's structures and magnetic orders in each method, but for weak moments and moves worth under 0.05 eV, and any change that r²SCAN found in a larger supercell is added in each. Unless it's noted otherwise, the r²SCAN and rev-vdW-DF2 values are VASP's, shifted by our DFT code's difference from it on single points in r²SCAN. The HSE06 value comes from the same code and supercells as its levels, with no dispersion forces. The rev-vdW-DF2 value comes from single points in VASP on r²SCAN's structures and spins, at each charge within 0.5 eV of the lowest in r²SCAN. HSE06's and rev-vdW-DF2's formation energies haven't been checked against measurements.", "r²SCAN+rVV10": {"program": "VASP, shifted towards our DFT code", "charge": 1, "energy_eV": 1.01}, "HSE06": {"program": "our DFT code", "charge": 1, "energy_eV": 0.99, "by_charge_with_fermi_level_at_valence_band_top_eV": {"+1": 0.64, "−1": 1.97}}, "rev-vdW-DF2": {"program": "VASP, shifted towards our DFT code", "charge": 1, "energy_eV": 1.05}, "agreement": {"on_the_sign": "they agree", "spread_eV": 0.06, "spread_as_percent_of_the_mean_size": 6}}, "explaining_quantities": {"about": "These are for the first supercell, and the charges that came out stable, except those whose energy is only an estimate. Each functional relaxes from the last one's structure, and stops once it's predicted to gain under 8 meV more (16 in r²SCAN, after its first step), so distances may be a few hundredths of an Å off its own minimum, or still the last one's. One k-point can split bonds that should be equal, by as much as 6% for a soft centre in a narrow gap, and so a splitting of that size doesn't show a real distortion. A guest's move off its site may be false too. Orbitals are Kohn–Sham ones at the supercell's one k-point, which misses the band edges, and count from that functional's own valence-band top with no correction for the cell's charge, so they aren't transition levels. The nearest atoms needn't all be bonded.", "host_band_edges_on_r²SCAN+rVV10's_structure_with_the_mean_potentials_aligned": {"r²SCAN+rVV10": {"valence_band_top_eV": 0.0, "conduction_band_bottom_eV": 0.57}, "HSE06": {"valence_band_top_eV": -0.12, "conduction_band_bottom_eV": 0.6}}, "host_static_permittivity_in_r²SCAN_principal_values": [215.4, 215.4, 215.4], "r²SCAN+rVV10": {"moments_and_shares": "within VASP's atomic spheres", "by_charge": {"+1": {"nearest_atoms_Å": {"Se": [1.51, 2.75], "Pb": [2.57, 2.59]}, "largest_move_of_a_host_atom_Å": 0.31, "the_cell's_moment_μB": 0, "highest_filled_orbital": {"eV": -0.35, "percent_on_the_guest": 0}, "lowest_empty_orbital": {"eV": 0.77, "percent_on_the_guest": 1}}, "-1": {"nearest_atoms_Å": {"Pb": [2.2, 2.2, 2.61, 2.61]}, "largest_move_of_a_host_atom_Å": 0.35, "the_cell's_moment_μB": 0, "highest_filled_orbital": {"eV": -0.32, "percent_on_the_guest": 0}, "lowest_empty_orbital": {"eV": 0.91, "percent_on_the_guest": 0}}}}, "HSE06": {"moments_and_shares": "Hirshfeld's and Voronoi's, in our DFT code", "by_charge": {"+1": {"nearest_atoms_Å": {"Se": [1.5, 2.76], "Pb": [2.57, 2.6]}, "largest_move_of_a_host_atom_Å": 0.31, "the_cell's_moment_μB": 0, "highest_filled_orbital": {"eV": -0.39, "percent_on_the_guest": 0}, "lowest_empty_orbital": {"eV": 0.97, "percent_on_the_guest": 3}}, "-1": {"nearest_atoms_Å": {"Pb": [2.21, 2.21, 2.63, 2.64]}, "largest_move_of_a_host_atom_Å": 0.34, "the_cell's_moment_μB": 0, "highest_filled_orbital": {"eV": -0.37, "percent_on_the_guest": 0}, "lowest_empty_orbital": {"eV": 1.09, "percent_on_the_guest": 0}}}}, "DD-RSH-CAM": {"moments_and_shares": "Hirshfeld's and Voronoi's, in our DFT code", "by_charge": {"+1": {"nearest_atoms_Å": {"Se": [1.5, 2.75], "Pb": [2.56, 2.59]}, "largest_move_of_a_host_atom_Å": 0.3, "the_cell's_moment_μB": 0, "highest_filled_orbital": {"eV": -0.42, "percent_on_the_guest": 0}, "lowest_empty_orbital": {"eV": 0.78, "percent_on_the_guest": 4}}, "-1": {"nearest_atoms_Å": {"Pb": [2.22, 2.23, 2.63, 2.63]}, "largest_move_of_a_host_atom_Å": 0.33, "the_cell's_moment_μB": 0, "highest_filled_orbital": {"eV": -0.4, "percent_on_the_guest": 0}, "lowest_empty_orbital": {"eV": 0.91, "percent_on_the_guest": 0}}}}}, "structure": {"host": {"relaxed_in": "r²SCAN+rVV10", "relaxed_by": "our DFT code", "cell": {"a": 6.141}, "sites": [["Pb", "4a", 0, 0, 0], ["Se", "4b", 0.5, 0.5, 0.5]], "starting_structure": "a measured one from the Crystallography Open Database"}, "defect_in_r²SCAN+rVV10": {"supercell_vectors_Å": [[9.211, 0.0, -9.211], [0.0, 9.211, -9.211], [9.211, 9.211, 0.0]], "the_16_nearest_atoms_from_the_guest_by_charge_Å": {"+1": [["Se", -1.05, 0.01, 1.09], ["Pb", -1.17, 0.01, -2.29], ["Pb", 2.3, 0.02, 1.19], ["Se", 1.96, 0.01, -1.93], ["Pb", -1.02, -3.13, 1.05], ["Pb", -1.01, 3.16, 1.06], ["Se", -1.07, -3.04, -2.02], ["Se", 2.05, -3.04, 1.09], ["Se", -1.07, 3.07, -2.02], ["Se", 2.05, 3.07, 1.09], ["Pb", 2.0, -3.05, -1.98], ["Pb", 2.01, 3.08, -1.97], ["Pb", -4.26, 0.01, 1.02], ["Pb", -0.99, 0.01, 4.3], ["Se", -4.16, 0.01, -2.02], ["Se", 2.04, 0.01, 4.18]], "-1": [["Pb", 1.34, 1.13, 1.33], ["Pb", -1.34, 1.13, -1.34], ["Pb", 1.45, -1.62, -1.45], ["Pb", -1.45, -1.62, 1.45], ["Se", -1.73, 1.49, 1.72], ["Se", 1.72, 1.49, -1.73], ["Se", 1.64, -1.9, 1.63], ["Se", -1.64, -1.9, -1.64], ["Se", 1.5, 4.34, 1.5], ["Se", -1.51, 4.34, -1.51], ["Pb", 1.54, 4.45, -1.55], ["Pb", -1.55, 4.46, 1.54], ["Se", 4.54, 1.32, 1.52], ["Se", 1.52, 1.32, 4.54], ["Se", -4.55, 1.32, -1.53], ["Se", -1.53, 1.33, -4.55]]}}}, "notes": {"on all the methods": ["Charges from +1 to −1 were calculated, in a supercell of 54 atoms whose images lie 13.0 Å apart. There, at one mean-value k-point, away from Γ, VASP relaxed 81 defect structures with PBEsol, and then, with r²SCAN+rVV10, the best at each charge that the defect held. A relaxation stops, often at its first step in the second functional, once it is predicted to gain under 4 meV more in the first or 8 meV in the second (16 after its first step), and that gain is counted. One that runs out of steps may have up to 50 meV left. The size correction (after Kumagai and Oba) uses a static permittivity of over 200. Of the structures in PBEsol, 64 began from random places, at charges of +1, 0 and −1, and 22 of these came to no usable end. An earlier best structure at each such charge was also relaxed further in PBEsol, towards a tolerance of 0.2 meV. Where PBEsol left other forms near the best there, the lowest few were relaxed in r²SCAN+rVV10 too. Last, four in PBEsol began from the best structure of a nearby charge. That stage found no clearly lower state that is counted. Since the first supercell's size can decide between close structures, six more of them, at charges of +1 and −1, were relaxed in r²SCAN+rVV10 in a larger one too. No clearly lower state came of that.", "The level (+1/−1) lies so near the conduction-band bottom that the charge −1 may not be stable.", "Only the nearest neighbours are listed, so longer bonds may be left out.", "Every value leaves out spin–orbit coupling, which in r²SCAN+rVV10 narrows the host's gap by 0.54 eV (95%).", "The host was relaxed with its symmetry kept. On a coarser k-mesh that both codes took, VASP's gap with the supercell's PAW files differs from our DFT code's in HSE06 by +0.020 eV (+2.7%), and in DD-RSH-CAM by +0.061 eV (+11.4%). The conduction-band bottom is set by our DFT code's gap, so depths below it from VASP's cells would change by as much against VASP's own.", "DD-RSH-CAM's share of exact exchange comes from the electronic permittivity in r²SCAN, and wasn't made self-consistent. Fitted to the screening in the random-phase approximation on r²SCAN's bands, its inverse range is 1.19 Å⁻¹.", "Spin–orbit coupling closes the host's gap in r²SCAN, or nearly does, and may invert its bands, so that gap's change may understate how far the edges move.", "The search can still miss a lower structure. In 91 settled defects of a random sample, twelve further random starting structures at each charge that they held lowered the least energy at some Fermi level by over 0.1 eV in 11, in r²SCAN's first supercell. The median of those falls was 0.4 eV (17% of the gap), and the largest 1.9 eV. Counting unstable charges too, 27 of 424 states fell by over 0.1 eV. This record's search had one more round than was tested there, and how often that still misses a structure wasn't measured.", "To scale any error here, 0.1 eV is 14% of this crystal's gap in HSE06. The tests and other runs of ours that the methods' notes cite mostly used earlier builds of the programs."], "on r²SCAN+rVV10": ["Aligned by the mean electrostatic potential, HSE06's valence-band top lies 0.12 eV below r²SCAN+rVV10's, and its conduction-band bottom 0.03 eV above r²SCAN+rVV10's, whose gap is 0.57 eV with the supercell's settings. Unless it is said below, a deep level stays put while those edges move, so its depth changes by that edge's shift.", "With r²SCAN+rVV10, VASP also relaxed the states that are stable or nearly so in a larger supercell, of 128 atoms whose images lie 17.4 Å apart, and corrected them likewise. That changed their energies by +0.05 eV at +1, +0.30 eV at 0 and +0.09 eV at −1. In that cell they and the perfect crystal were last relaxed with four k-points in place of one, which by itself changed their energies by up to 0.02 eV, except that a state with a trapped or a widely spread carrier kept one, and takes that change from a state without it. The results include those changes, while the structures are the first cell's. Any other charge takes the change of the nearest one that was repeated. Counting from the valence-band top, the first cell alone gave (+1/−1) at 0.59 eV.", "The level (+1/−1) takes more than one electron at once (negative U), and there the charge 0 lies 0.11 eV higher by a hydrogen-like estimate.", "At a charge of +1, it has 1 Se at 1.51 Å. At a charge of −1, it has 4 Pb at 2.20 to 2.61 Å.", "H₂ is taken as no richer than at 1000 K and 1 bar, and all else is at 0 K.", "The chemical potentials rest on energies at 0 K in r²SCAN+rVV10, by our DFT code, of the elements, the host and any competing phases, each relaxed within its symmetry and searched for lower magnetic states in small cells. Those phases were picked from lists of known and predicted crystals by earlier calculations and learned potentials' estimates, so one may have been missed. Unmeasured cells that seem to be only the host with a little of the guest weren't counted."], "on HSE06": ["Our DFT code then relaxed the perfect cell and three of the defect's structures in HSE06, on the same lattice but without dispersion forces. The perfect cell's atoms hardly moved. The valence-band top is the perfect cell's highest level, moved by HSE06's step from its k-point to the true top, and the gap of 0.7 eV is HSE06's by our DFT code.", "At each structure's end our DFT code searched for a lower electronic state, with the net spin free. The atoms were held in that search, so it can miss a state that is lower only once they have moved. For the states that count it found none more than 0.03 eV lower.", "With r²SCAN+rVV10, VASP also relaxed the states that are stable or nearly so in a larger supercell, of 128 atoms whose images lie 17.4 Å apart, and corrected them likewise. That changed their energies by +0.05 eV at +1, +0.30 eV at 0 and +0.09 eV at −1. In that cell they and the perfect crystal were last relaxed with four k-points in place of one, which by itself changed their energies by up to 0.02 eV, except that a state with a trapped or a widely spread carrier kept one, and takes that change from a state without it. HSE06 wasn't run in that cell, and its energies at those charges are given the same changes. Any other charge takes the change of the nearest one that was repeated.", "As the Fermi level rises through the gap, the defect's charge goes from +1 to −1. (+1/−1) lies 0.67 eV above the valence-band top and 0.05 eV below the conduction-band bottom. It takes more than one electron at once, but there the charge 0 lies 0.05 eV higher by a hydrogen-like estimate, so near that a negative U isn't shown.", "Counting from the valence-band top, the study from r²SCAN+rVV10's energies, in the same gap, has (+1/−1) at 0.61 eV.", "At a charge of +1, it has 1 Se at 1.50 Å. At a charge of −1, it has 4 Pb at 2.21 to 2.64 Å.", "The defect's own relaxation in HSE06 gained 0.01 eV at +1, 0.01 eV at 0 and 0.02 eV at −1.", "From H₂ gas at 1000 K and 1 bar, whatever else that would form, H⁺ costs 1.35 eV with the Fermi level at the valence-band top."], "on DD-RSH-CAM": ["Our DFT code then relaxed the perfect cell and three of the defect's structures in DD-RSH-CAM, on the same lattice but without dispersion forces. The perfect cell's atoms hardly moved. The valence-band top is the perfect cell's highest level, moved by DD-RSH-CAM's step from its k-point to the true top, and the gap of 0.5 eV is DD-RSH-CAM's by our DFT code. DD-RSH-CAM's share of exact exchange falls from 100% at short range to 6% at long range, which is the inverse of the crystal's electronic permittivity, and is half way between at 0.4 Å.", "At each structure's end our DFT code searched for a lower electronic state, with the net spin free. The atoms were held in that search, so it can miss a state that is lower only once they have moved. For the states that count it found none more than 0.03 eV lower.", "With r²SCAN+rVV10, VASP also relaxed the states that are stable or nearly so in a larger supercell, of 128 atoms whose images lie 17.4 Å apart, and corrected them likewise. That changed their energies by +0.05 eV at +1, +0.30 eV at 0 and +0.09 eV at −1. In that cell they and the perfect crystal were last relaxed with four k-points in place of one, which by itself changed their energies by up to 0.02 eV, except that a state with a trapped or a widely spread carrier kept one, and takes that change from a state without it. DD-RSH-CAM wasn't run in that cell, and its energies at those charges are given the same changes. Any other charge takes the change of the nearest one that was repeated.", "As the Fermi level rises through the gap, the defect's charge goes from +1 to −1. (+1/−1) lies 0.53 eV above the valence-band top and 0.01 eV below the conduction-band bottom. It takes more than one electron at once, but there the charge 0 lies 0.01 eV higher by a hydrogen-like estimate, so near that a negative U isn't shown.", "Counting from the valence-band top, the study from r²SCAN+rVV10's energies, in HSE06's gap of 0.7 eV, has (+1/−1) at 0.61 eV. That puts (+1/−1) 0.11 eV below HSE06's conduction-band bottom.", "At a charge of +1, it has 1 Se at 1.50 Å. At a charge of −1, it has 4 Pb at 2.22 to 2.63 Å.", "The defect's own relaxation in DD-RSH-CAM gained 0.01 eV at +1, 0.01 eV at 0 and 0.02 eV at −1.", "From H₂ gas at 1000 K and 1 bar, whatever else that would form, H⁺ costs 1.49 eV with the Fermi level at the valence-band top."]}, "run_times": ["HSE06 single point, with a search for lower states, in our DFT code (54 atoms): 1,071 s on 8 vCPUs (Intel Xeon).", "HSE06 relaxation, with a search for lower states, in our DFT code, 4 runs (54 to 55 atoms): 498 to 3,065 s each on 8 vCPUs (AMD EPYC, Intel Xeon).", "HSE06 band edges of the host in our DFT code (2 atoms): 19 s on 16 vCPUs (Intel Xeon).", "DD-RSH-CAM single point, with a search for lower states, in our DFT code (54 atoms): 1,239 s on 8 vCPUs (Intel Xeon).", "DD-RSH-CAM relaxation, with a search for lower states, in our DFT code, 4 runs (54 to 55 atoms): 344 to 2,124 s each on 8 vCPUs (AMD EPYC, Intel Xeon).", "DD-RSH-CAM band edges of the host in our DFT code (2 atoms): 31 s on 16 vCPUs (Intel Xeon).", "HSE06 single point of a reference in our DFT code (2 atoms): 5 s on 8 vCPUs (AMD EPYC).", "DD-RSH-CAM single point of a reference in our DFT code (2 atoms): 16 s on 8 vCPUs (Intel Xeon).", "r²SCAN+rVV10 single point, with a search for lower states, in our DFT code, 3 runs (54 to 55 atoms): 74 to 217 s each on 8 vCPUs (Intel Xeon).", "r²SCAN+rVV10 single point of a reference in our DFT code (2 atoms): 4 s on 8 vCPUs (AMD EPYC)."]}